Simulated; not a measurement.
{"formula": "KMg6(P3O10)(P2O7)2", "space_group": "P2_1/m", "property": "effective masses", "method": {"name": "r²SCAN without spin–orbit coupling or phonons, as the bare bands' conductivity masses, averaged over each edge's carriers at 300 K", "program": "The DFT code and BoltzTraP2 26.3.1", "known_error": "We have no test on bands as narrow as its holes', whose masses depend strongly on the functional, and whose real carriers often hop as small polarons, while in our tests the electrons' masses of 12 semiconductors were 8% off HSE06's."}, "notes": ["A carrier's mass is the harmonic mean over directions.", "The distance to the next band is the least at one k-point, among the states within 0.1 eV of the edge.", "A density-of-states mass gives the effective density of states at 300 K, and can lie under the conductivity mass where a band isn't parabolic.", "Coordinates of k are in the reciprocal axes of the conventional cell.", "The remaining notes are on the crystal's structure and ground state.", "The gap in r²SCAN is typically 20 to 30% too narrow, by our tests."], "values": {"electron_mass_mₑ": 0.49, "electron_masses_by_direction_mₑ": {"normal to the bc plane": 0.47, "along c": 0.5, "along b": 0.5}, "electron_density_of_states_mass_mₑ": 0.49, "effective_density_of_conduction_states_at_300_K_per_cm3": 8.6e+18, "conduction_bottom_at": "Γ", "distance_to_the_next_conduction_band_eV": 0.05, "hole_mass_mₑ": 8.2, "hole_masses_by_direction_mₑ": {"at 7° from the normal to the bc plane": 4.7, "at 7° from c": 8.6, "along b": 28}, "hole_density_of_states_mass_mₑ": 5.6, "effective_density_of_valence_states_at_300_K_per_cm3": 3.4e+20, "valence_top_at": "zone-boundary point k = (0, 0, 0.5)", "distance_to_the_next_valence_band_eV": 0.0}, "structure": {"cell": {"a": 5.273, "b": 26.399, "c": 6.376, "beta": 107.36}, "sites": [["K", "2e", 0.2442, 0.25, 0.1244], ["Mg", "4f", 0.2881, 0.5503, 0.8106], ["Mg", "4f", 0.3089, 0.0963, 0.4062], ["Mg", "4f", 0.361, 0.6832, 0.2353], ["P", "2e", 0.0626, 0.25, 0.5901], ["P", "4f", 0.2019, 0.1093, 0.8706], ["P", "4f", 0.1986, 0.5251, 0.2969], ["P", "4f", 0.2315, 0.6675, 0.7028], ["O", "2e", 0.3539, 0.25, 0.7133], ["O", "2e", 0.864, 0.25, 0.7183], ["O", "4f", 0.0081, 0.6477, 0.1332], ["O", "4f", 0.0186, 0.2032, 0.4318], ["O", "4f", 0.073, 0.0566, 0.7707], ["O", "4f", 0.086, 0.6183, 0.709], ["O", "4f", 0.0962, 0.0276, 0.3261], ["O", "4f", 0.3312, 0.5274, 0.1175], ["O", "4f", 0.3461, 0.6935, 0.9198], ["O", "4f", 0.3698, 0.124, 0.7211], ["O", "4f", 0.3677, 0.5481, 0.5134], ["O", "4f", 0.3744, 0.0954, 0.1019], ["O", "4f", 0.4231, 0.6662, 0.5652]], "relaxed_in": "r²SCAN", "starting_structure": "a calculated one from the Materials Project"}, "ground_state": {"method": "r²SCAN", "program": "dft", "energy_above_hull_meV_per_atom": 0, "magnetic_order": "none"}, "run_times": {"this_property": ["r²SCAN single point with band energies, 6 runs (76 atoms, 20 k-points): from 42 s (bands at 31 k-points) to 4.9 min (bands at 320 k-points) on 16 vCPUs, summing to 15 min.", "BoltzTraP2, band interpolation and Boltzmann transport (76 atoms, 17 bands, 391 irreducible k-points): 10 s on 4 vCPUs (Intel Xeon).", "Together these used 3.9 vCPU-hours."]}}